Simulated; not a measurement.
{"formula": "TlV4O8", "space_group": "Cm", "property": "magnetocrystalline anisotropy and orbital moments", "method": {"name": "r²SCAN with spin–orbit coupling, by second variation with a local stand-in for r²SCAN's exchange–correlation kernel in the spins' response", "program": "dft", "known_error": "Our tests hardly cover such a crystal, and so don't give its error."}, "notes": ["Orbital moments are means over a site's atoms, within atomic spheres, in second variation, and positive where parallel to the atom's spin.", "The finest k-mesh has 960 points, with 90 empty bands and a smearing of 0.05 eV.", "The anisotropy is for 0 K, and includes the dipolar energy. We haven't tested the orbital moments against measurements.", "An element's sites are numbered as they come in the structure.", "The remaining notes are on the crystal's structure and ground state.", "In our tests on oxides, the gap in r²SCAN with a U missed measured ones by 0.5 eV on average, and was about as often too wide as too narrow.", "r²SCAN+U can choose the wrong magnetic order, or give one to a crystal that really has none."], "caution": "Some of these results are doubtful; see the notes after them.", "structure": {"cell": {"a": 13.935, "b": 3.034, "c": 9.821, "beta": 134.46}, "sites": [["Tl", "2a", 0, 0, 0], ["V", "2a", 0.1547, 0, 0.8076], ["V", "2a", 0.3392, 0, 0.4928], ["V", "2a", 0.6542, 0, 0.492], ["V", "2a", 0.8389, 0, 0.1724], ["O", "2a", 0.0313, 0, 0.3555], ["O", "2a", 0.2905, 0, 0.6263], ["O", "2a", 0.3333, 0, 0.2958], ["O", "2a", 0.3437, 0, 0.0452], ["O", "2a", 0.659, 0, 0.6839], ["O", "2a", 0.6608, 0, 0.9553], ["O", "2a", 0.7005, 0, 0.3522], ["O", "2a", 0.9584, 0, 0.6258]], "relaxed_in": "r²SCAN+U (U = 1 eV on V)", "starting_structure": "a calculated one from the Alexandria database"}, "values": {"anisotropy_constant_MJ_per_m3": 0.039, "anisotropy_energy_meV_per_magnetic_atom": 0.0091, "easy_axis": "b", "hard_axis": "[0.10 0 1]", "direction_is_clear_of_the_known_error": false, "spin_magnetisation_T": 0.39, "orbital_moments_μB": {"spins along b": {"V1": -0.03, "V2": -0.021, "V3": -0.019, "V4": -0.021}, "spins along [1 0 0.88]": {"V1": -0.034, "V2": -0.019, "V3": -0.021, "V4": -0.02}}}, "ground_state": {"method": "r²SCAN+U", "program": "dft", "energy_above_hull_meV_per_atom": 2, "magnetic_order": "ferromagnetic"}, "notes_on_the_results": {"notes": ["These values may be far off, even in sign, since it is an insulator whose V has 2 of one spin's d orbitals, and none of the other's, over 80% full.", "Spin–orbit coupling is added to the collinear state by second variation. In r²SCAN the spin moments within atomic spheres are V1 1.32, V2 0.88, V3 0.95, V4 0.87, O1 −0.04, O2 −0.03, O3 −0.04, O5 −0.08, O6 −0.05 μB. This calculation leaves out the U, so its moments and gap differ from the ground state's. Without spin–orbit coupling, and on a rough k-mesh, the gap is about 0.1 eV.", "The easiest direction comes out as b. Spins along [1 0 0.88] cost 0.0091 meV per magnetic atom more, and along [0.10 0 1], the hardest, 0.0279. The barrier between the first two is K = 0.0392 MJ/m³, to within about 0.0198 from the k-points and their smearing. K is too near its error, so which direction is easier isn't settled.", "In meV per magnetic atom, the energy along [1 0 0.88] less that along b is made of +0.0054 from spin–orbit coupling in second variation and +0.0037 from the dipolar fields of every atom's moment, an anion's too (without a sample's shape). Half the change in each element's spin–orbit energy is Tl +0.0029, V +0.0030, O −0.0003. That splits what two elements cause together equally between them, and would add up to the first part if second order were exact.", "The anisotropy field 2|K|/M would be 0.251 T and the hardness 0.56, but no field, magnetic hardness or energy product is given as a value, since K's sign isn't settled.", "The DFT code's own check of how the spins respond is poor here, so second variation may be far off a self-consistent result."]}, "run_times": {"this_property": ["r²SCAN single point with force-theorem magnetic anisotropy, 2 runs (13 atoms, 120 k-points, spin-polarised): 54 s and 4.0 min (960-point k-mesh for the non-self-consistent bands) on 16 vCPUs (Intel Xeon).", "pymatgen, Ewald sums of magnetic dipoles: 1 s on 4 vCPUs (Intel Xeon).", "Together these used 78 vCPU-minutes."]}}